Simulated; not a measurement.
{"formula": "Ga2AlVO6", "space_group": "C2/c", "property": "lattice thermal conductivity", "of": {"temperature_K": 600}, "method": {"name": "the phonons' Boltzmann equation with three-phonon, four-phonon and isotope scattering but none by spins, and wave-like tunnelling between branches, on forces from r²SCAN+U", "program": "The DFT code, phono3py 4.13 and FourPhonon 1.3, with our own scripts for the force constants", "known_error": "In our test of r²SCAN near 300 K on 44 crystals that are bonded in three dimensions, it lay typically 13% above single crystals' measured values and 50% above polycrystals', and one in ten was off by a factor of 2. None of those was a metal or a magnet, or held hydrogen."}, "notes": ["The conductivity is a mean over directions, for the perfect lattice as it is at 0 K, whether or not that survives to this temperature.", "The force constants were fitted to the forces in 70 randomly displaced supercells, with Born charges found by perturbation theory with PBEsol+U, on the crystal as relaxed in that, with a U of 2.4 eV on V.", "The forces are those of the antiferromagnetic state that was calculated, at 0 K. Heat that the spins carry is left out, and so is their scattering of phonons. That scattering would lower the lattice's part, above all where the spins are disordered. In our test at 300 K, MnF₂, MnO and MnTe, and NiO and Fe₂O₃ with a U, came out at 0.7 to 1.4 times their measured conductivities, but Cr₂O₃ at 3.4 times.", "The strongest bonds set the cubic forces' share, which says little of a loosely held atom.", "The carriers' medians are weighted by the heat that each mode carries, and that of the free path needn't be the product of the other two. These medians follow whichever modes still carry the heat, so more scattering can raise them.", "Branches are counted from the lowest at each wavevector.", "The phonons' mesh has 350 wavevectors, and a listed mode's share of the heat is that of all its equivalent wavevectors together. The modes nearest Γ also stand for the longer waves that the mesh misses, so their shares, and those of the lowest frequencies, depend on the mesh.", "Tunnelling between branches is in the conductivity, and is left out of the shares of the heat and of the medians.", "The crystal is taken as perfectly ordered, and any mixing of its elements on one kind of site, as in a solid solution, would usually lower the conductivity, and greatly if their masses differ widely.", "An element's sites are numbered in the order in which the structure lists them.", "The heat capacity and the diffusivity too are the vibrations' alone.", "Wavevectors q are in the reciprocal axes of the conventional cell.", "The remaining notes are on the crystal's structure and ground state.", "In our tests on oxides, the gap in r²SCAN with a U missed measured ones by 0.5 eV on average, and was about as often too wide as too narrow.", "r²SCAN+U can choose the wrong magnetic order, or give one to a crystal that really has none."], "structure": {"cell": {"a": 9.393, "b": 8.611, "c": 5.131, "beta": 97.61}, "sites": [["Ga", "8f", 0.1886, 0.0963, 0.2981], ["Al", "4e", 0, 0.7685, 0.25], ["V", "4e", 0, 0.4091, 0.25], ["O", "8f", 0.1057, 0.2517, 0.089], ["O", "8f", 0.1121, 0.4044, 0.6277], ["O", "8f", 0.129, 0.0879, 0.6292]], "relaxed_in": "r²SCAN+U (U = 1 eV on V)", "starting_structure": "a calculated one from the Alexandria database"}, "values": {"conductivity_W_per_m_K": 10, "conductivity_by_axis_W_per_m_K": {"a": 8.7, "b": 9.8, "c": 12}, "isotopically_pure_conductivity_W_per_m_K": 10, "conductivity_in_100_nm_grains_W_per_m_K": 6.2, "conductivity_by_axis_within_one_100_nm_grain_W_per_m_K": {"a": 5.0, "b": 6.0, "c": 7.6}, "frequency_below_which_heat_is_carried_in_100_nm_grains_cm-1": {"50%": 97, "90%": 275}, "percent_of_heat_by_the_lowest_three_branches_in_100_nm_grains": 69, "lattice_thermal_diffusivity_mm2_per_s": 2.8, "isochoric_heat_capacity_MJ_per_m3_K": 3.64, "heat_carriers": {"median_free_path_nm": 64, "median_speed_km_per_s": 4.0, "median_lifetime_ps": 13, "percent_of_heat_capacity_that_carries_half_the_heat": 0.46}, "frequency_below_which_heat_is_carried_cm-1": {"50%": 78, "90%": 214}, "percent_of_heat_by_frequency_cm-1": {"0 to 50": 21, "50 to 100": 48, "100 to 150": 14, "150 to 200": 5, "200 to 250": 4, "250 to 300": 3, "over 300": 5}, "percent_of_heat_by_branch": {"1": 24, "2": 35, "3": 22, "4": 2, "5": 1, "6": 1, "7 to 60": 15}, "modes_that_carry_the_most_heat": [{"branch": 2, "at": "q = (0, 1/5, 0)", "equivalent_wavevectors": 2, "frequency_cm-1": 36, "speed_km_per_s": 4.6, "lifetime_ps": 78, "percent_of_heat": 3.5}, {"branch": 3, "at": "q = (1/5, 0, 0)", "equivalent_wavevectors": 2, "frequency_cm-1": 56, "speed_km_per_s": 7.7, "lifetime_ps": 29, "percent_of_heat": 3.2}, {"branch": 2, "at": "q = (1/5, 1/5, 0)", "equivalent_wavevectors": 4, "frequency_cm-1": 46, "speed_km_per_s": 4.5, "lifetime_ps": 43, "percent_of_heat": 3.0}, {"branch": 2, "at": "q = (1/5, 0, 0)", "equivalent_wavevectors": 2, "frequency_cm-1": 28, "speed_km_per_s": 3.8, "lifetime_ps": 97, "percent_of_heat": 2.6}, {"branch": 3, "at": "q = (1/5, 1/5, 0)", "equivalent_wavevectors": 4, "frequency_cm-1": 79, "speed_km_per_s": 7.2, "lifetime_ps": 14, "percent_of_heat": 2.5}, {"branch": 2, "at": "q = (0, 0, 1/7)", "equivalent_wavevectors": 2, "frequency_cm-1": 42, "speed_km_per_s": 4.5, "lifetime_ps": 48, "percent_of_heat": 2.5}, {"branch": 1, "at": "q = (0, 0, 1/7)", "equivalent_wavevectors": 2, "frequency_cm-1": 38, "speed_km_per_s": 4.2, "lifetime_ps": 55, "percent_of_heat": 2.5}, {"branch": 3, "at": "q = (0, 1/5, 0)", "equivalent_wavevectors": 2, "frequency_cm-1": 63, "speed_km_per_s": 7.9, "lifetime_ps": 19, "percent_of_heat": 2.5}], "heat_capacity_weighted_anharmonic_linewidth_percent_of_frequency": 1.8, "cubic_forces_at_classical_thermal_displacements_percent_of_harmonic": 20, "four_phonon_percent_of_heat_carrying_phonons_scattering": 5, "tunnelling_percent_of_conductivity": 6}, "ground_state": {"method": "r²SCAN+U", "program": "dft", "energy_above_hull_meV_per_atom": 0, "magnetic_order": "antiferromagnetic"}, "notes_on_the_results": {"notes": ["The conductivity would be 6% higher without four-phonon scattering, and unchanged in the relaxation-time approximation.", "Our own correction for the longest sound waves, which phono3py's mesh samples poorly, gives 17% of the conductivity.", "The grains' walls are taken to scatter every phonon. The conductivity in grains includes 0.58 W/(m K) of tunnelling, which was calculated again with the walls' scattering added to the modes' widths. The values by axis within one grain include tunnelling.", "Tunnelling isn't calculated again for the mean values without four-phonon scattering and with one isotope of each element, but is held at 0.58 W/(m K).", "By the fitted force constants, the lowest optical mode at Γ is 122 cm⁻¹, with 72% of its kinetic energy on Ga and 16% on O; and the lowest mode of the waves that double the cell, at the zone-boundary point q = (1, 0, 0), is 89 cm⁻¹, moving the atoms mostly along b, with 43% of its kinetic energy on Ga, 30% on O (13% on O3 and 11% on O1) and 17% on V. A mode can be low because its atoms are heavy, so these shares needn't show which atom is held most loosely.", "A separate calculation of its harmonic spectrum, by frozen waves, found no imaginary mode at its own wavevectors."]}, "run_times": {"this_property": ["Drawing of randomly displaced supercells: 2 s on 4 vCPUs (AMD EPYC).", "r²SCAN+U single point, 74 runs (spin-polarised): from 26 s (60 atoms, 12 k-points) to 99 s (100 atoms, 12 k-points) on 16 vCPUs, summing to 66 min.", "PBEsol+U single point, 4 runs (20 atoms, spin-polarised): from 13 s (30 k-points, light settings) to 33 s (48 k-points) on 4 vCPUs (AMD EPYC), summing to 77 s.", "PBEsol+U single point (20 atoms, 196 k-points, spin-polarised): 23 s on 16 vCPUs (AMD EPYC).", "PBEsol+U search for the lowest filling of the orbitals, 2 runs (20 atoms, 12 k-points, spin-polarised, light settings): 11 to 42 s each on 4 vCPUs (AMD EPYC).", "PBEsol+U relaxation (20 atoms, 48 k-points, spin-polarised, 5 steps): 16 s on 16 vCPUs (AMD EPYC).", "PBEsol+U single point with band energies, 2 runs (20 atoms, 196 k-points, spin-polarised): 20 s (bands at 10 k-points) and 32 s (bands at 80 k-points) on 16 vCPUs (AMD EPYC).", "PBEsol+U DFPT permittivity and Born charges with their ground state (20 atoms, 90 k-points, further k-points of its own for the field's response, spin-polarised): 77 s on 16 vCPUs (AMD EPYC).", "phono3py and FourPhonon, phonon Boltzmann transport with three-phonon scattering and randomly sampled four-phonon processes, after a fit of force constants to given forces (20 atoms, 350 three-phonon q-points): 7.4 min on 16 vCPUs (AMD EPYC).", "Together these used 20 vCPU-hours."]}}